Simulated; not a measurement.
{"formula": "Cs5SbS4Br2", "space_group": "Amm2", "property": "orbital make-up of the electronic states", "method": {"name": "r²SCAN+rVV10, with Löwdin's projections of the states", "program": "our DFT code", "known_error": "In our tests on 61 crystals, our DFT code and VASP agreed within 0.05 eV on a centre and 1 point on a share nine times in ten, but another choice of orbitals often changes a share by 10 to 60% of itself, and typically moves a centre by 0.1 eV, or by 0.3 for an early metal's d and 0.7 for a metal's p."}, "notes": ["Our DFT code projects the states on free atoms' orbitals, made orthogonal by Löwdin's method, and our own script averages over energy, so counts and shares are approximate.", "A shell's centre is the mean energy of the middle 80% of its filled states, over all its element's atoms, and its marks are the means around their 10% and 90% points. Its count includes its share of the bonds, so a formally empty shell has one too.", "Energies are from the valence-band top, and states are counted down to −17 eV. A shell may have gaps between its marks, so its centre is a mean and needn't be a level. Weight in a distant band can pull a mark far out, and the centre too.", "The shares of the highest filled and the lowest empty state are means over any states that are degenerate with them. Those within 0.3 eV can differ, since a flatter band nearby can outweigh that state.", "The rest of the states lies in shells that aren't named, such as most elements' outer s, or in no orbital, as between the atoms. Most metals' empty p shells aren't projected on, so their neighbours' counts and shares take in part of that weight.", "The empty d shell of Cs isn't projected on, so the other atoms' shares take in part of that weight.", "These states are calculated without spin–orbit coupling, which would split Br 4p, Cs 5p and Sb 5p.", "The remaining notes are on the crystal's structure and ground state.", "The gap in r²SCAN+rVV10 is typically 20 to 30% too narrow, by our tests."], "structure": {"cell": {"a": 10.574, "b": 11.447, "c": 8.297}, "sites": [["Cs", "2a", 0, 0, 0], ["Cs", "8f", 0.2683, 0.1871, 0.4687], ["Sb", "2b", 0.5, 0, 0.9445], ["S", "4c", 0.3179, 0, 0.1063], ["S", "4e", 0.5, 0.1627, 0.7735], ["Br", "4d", 0, 0.2322, 0.7229]], "relaxed_in": "r²SCAN+rVV10", "starting_structure": "a calculated one from the Alexandria database"}, "values": {"filled_shells": {"Cs 5p": {"electrons_per_atom": 6.0, "centre_eV": -7.45, "lower_mark_eV": -7.8, "upper_mark_eV": -7.2}, "Sb 5s": {"electrons_per_atom": 1.3, "centre_eV": -10.03, "lower_mark_eV": -13.1, "upper_mark_eV": -6.5}, "Sb 5p": {"electrons_per_atom": 2.5, "centre_eV": null, "lower_mark_eV": null, "upper_mark_eV": -2.9}, "S 3p": {"electrons_per_atom": 5.0, "centre_eV": -0.94, "lower_mark_eV": null, "upper_mark_eV": -0.1}, "Br 4p": {"electrons_per_atom": 5.8, "centre_eV": -1.36, "lower_mark_eV": -1.6, "upper_mark_eV": -0.9}}, "shares_within_0.3_eV_of_the_valence_band_top_percent": {"S 3p": 96, "Br 4p": 1, "the rest": 3}, "shares_within_0.3_eV_of_the_conduction_band_bottom_percent": {"S 3p": 55, "Sb 5s": 26, "the rest": 18}, "shares_of_the_highest_filled_state_percent": {"S 3p": 96, "Br 4p": 1, "the rest": 3}, "shares_of_the_lowest_empty_state_percent": {"S 3p": 54, "Sb 5s": 26, "Br 4p": 1, "the rest": 20}}, "ground_state": {"method": "r²SCAN+rVV10", "program": "our DFT code", "energy_above_hull_meV_per_atom": 74, "magnetic_order": "none"}, "notes_on_the_results": {"notes": ["Part of Sb 5p lies far down, among the s bands, which pull its lower mark down to −11.3 eV, and can pull its centre too, which comes out at −5.20 eV, so neither is given as a value.", "Part of S 3p lies far down, among the s bands, which pull its lower mark down to −3.7 eV, so that isn't given as a value.", "The highest energy at which Cs 5p holds most of the states is −7.12 eV, and the next band begins 0.40 eV above that."]}, "run_times": {"this_property": ["Our DFT code, r²SCAN+rVV10 single point with density of states (12 atoms, 48 k-points, 486-point k-mesh for the density of states): 84 s on 16 vCPUs (Intel Xeon)."]}}